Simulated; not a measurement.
{"material": "amorphous SiO₂/largely crystalline HfO₂ with an oxide layer of 75% Pa and 25% V", "family": "dipole layers between amorphous silica and largely crystalline hafnia", "design": {"dopant": "V", "codopant": "Pa", "share": 75}, "added_cations_1e14_per_cm2": {"Pa": 5.44, "V": 1.81}, "method": "Learned potentials made this structure. NEP89 quenched the two films, and PET-MAD relaxed them, and then, with every mass set to 25 u, melted the middle of the stack at 5000 K, held it at 3200 K for 4.5 ps, cooled it to 1400 K in 9 ps and then to 100 K, and relaxed it. r²SCAN at 500 eV (PAW, Γ point, dipole correction) then relaxed it for up to 12 steps, towards 0.12 eV/Å. Atoms tagged 0 stayed where the potentials put them, and those tagged 2 moved as one body. The undoped stacks' and crystalline oxides' values were calculated beforehand in the DFT code, with the same PAW files. A threshold shift is the vacuum step of a blank, which is the same stack with a layer of HfO₂, less this stack's.", "check_against_measurements": "This method missed its check: for six elements, differences between mean shifts were 0.32 V off, where 0.25 was allowed and predicting no change gives 0.44. That supports a large change's direction, and not its size. The other quantities are unchecked. No measured shift was compared for Pa. No measured shift was compared for V.", "limits": "There is no silicon channel, gate metal or fixed charge, and the layer was put at the interface by hand. The potentials have no explicit long-range electrostatics. PET-MAD's energies favour large dipoles more than r²SCAN's do, so it probably exaggerates differences between layers. The slab's free faces can set its gap. The melt's height is fixed by an assumed volume for each oxide, which the added thickness mostly repeats.", "note": "This is one small glass. Its step scatters from glass to glass by 0.6 to 1.2 V, depending on the layer, so only the mean of many is a prediction. A state's shares are as the DFT code divides it among the atoms, and another division would give other shares.", "zero_of_the_shifts": "The blank only adds HfO₂ to HfO₂, which should shift nothing, yet its vacuum step lies 0.26 ± 0.05 V from that of the stack with no layer, for an unknown cause. So the zero of these shifts is unsure by about that much, and those from the blank were mostly more negative than the measured ones.", "threshold_shift_of_all_cells_V": {"mean": -0.267, "standard_error": 0.06, "cells": 127, "mean_from_the_stack_with_no_layer": -0.001}, "r2SCAN": {"vacuum_step_hafnia_less_silica_eV": -1.58, "slab_gap_eV": 2.75, "highest_filled_state_shares": {"O": 0.92, "Si": 0.03, "Hf": 0.01, "Pa": 0.04, "V": 0.01}, "lowest_empty_state_shares": {"O": 0.28, "Si": 0.01, "Hf": 0.0, "Pa": 0.11, "V": 0.6}, "threshold_shift_V": 0.304, "largest_force_left_eV_per_angstrom": 0.114, "dopants": {"Pa": {"effective_coordination_number": 5.22, "oxygen_bond_angstrom": 2.169, "share_of_its_oxygens_on_Si": 0.14, "share_of_its_oxygens_on_Hf": 0.66}, "V": {"effective_coordination_number": 3.96, "oxygen_bond_angstrom": 1.692, "share_of_its_oxygens_on_Si": 0.5, "share_of_its_oxygens_on_Hf": 0.25}}, "Si_O_Si_bridges": 42, "oxygens_on_one_Si": 12, "O_O_bonds": 0}, "structure_from_the_learned_potentials": {"cell_angstrom": [10.5, 10.5, 30.0], "elements": "O O O O O O Si O Si Si Si O O O O O Si Si Si O O O O O O Si Si Si O O O Si O O O O Si O O O O Si O O O O Si Si O O Si Si O O Si O O O O O Si Si Si Si O O O Si O O O Si O O Hf O O Hf Hf Hf O O O Hf O O O O Hf O O O Hf O O Hf O O O O Hf O Hf O O Hf O O O O O O Hf Hf Hf O Hf Hf O O O Hf Hf O Hf O O O Hf O Hf O O O O O O O O Hf Hf O O Hf O O O Pa O V O Pa O O O O O Pa O O O O Pa O Pa O O O O Pa V O", "tags": "0100011001001011101011011001110111101000011011110111000011000001101010102222111211211221221221212221112212222111221111111222111212112121212222111111111111111111111111111111", "positions_angstrom": [[2.609, 7.785, 8.337], [6.505, 4.971, 11.677], [5.663, 5.964, 8.554], [4.306, 8.141, 6.389], [8.296, 1.01, 6.225], [10.329, 3.432, 15.082], [8.397, 9.901, 11.294], [8.242, 5.737, 7.549], [5.286, 4.387, 8.488], [9.673, 4.24, 11.302], [10.488, 8.053, 6.503], [6.395, 3.799, 7.478], [2.95, 1.06, 12.236], [2.153, 3.563, 5.769], [5.143, 3.723, 9.921], [1.243, 9.824, 9.483], [9.678, 2.41, 13.963], [8.825, 5.439, 6.062], [1.274, 8.225, 9.157], [3.838, 4.085, 7.826], [4.873, 0.838, 10.377], [3.901, 4.947, 12.03], [0.274, 1.742, 6.058], [7.155, 9.958, 10.184], [4.408, 7.007, 13.545], [6.728, 1.001, 6.556], [0.624, 3.317, 6.303], [5.912, 7.521, 13.842], [7.547, 6.835, 9.929], [9.581, 0.42, 10.789], [6.477, 1.127, 8.183], [5.891, 0.13, 9.35], [0.423, 1.321, 13.669], [6.897, 7.373, 12.527], [5.142, 2.671, 12.231], [6.797, 8.0, 7.573], [0.319, 3.39, 9.419], [1.538, 8.068, 5.985], [9.853, 0.628, 8.253], [2.889, 5.972, 6.313], [6.051, 10.086, 6.132], [0.245, 8.054, 11.883], [0.978, 1.941, 9.763], [4.785, 4.361, 5.409], [5.97, 8.898, 14.706], [9.564, 3.28, 12.59], [4.59, 1.176, 11.936], [0.18, 0.54, 9.617], [9.567, 6.902, 5.765], [0.708, 4.425, 10.657], [3.861, 5.46, 13.579], [7.46, 6.265, 11.452], [9.976, 4.324, 5.733], [4.895, 9.647, 8.453], [7.15, 6.618, 8.366], [6.222, 2.207, 5.572], [7.369, 8.126, 16.879], [1.084, 7.507, 10.593], [7.487, 4.775, 5.3], [0.604, 3.731, 7.857], [3.409, 4.463, 6.292], [5.507, 8.925, 7.135], [6.265, 3.812, 5.858], [5.163, 4.092, 11.482], [9.006, 7.253, 19.017], [0.049, 7.833, 8.154], [7.936, 10.243, 12.772], [2.859, 7.511, 6.753], [8.945, 5.63, 11.698], [9.984, 9.557, 6.154], [9.252, 8.479, 11.374], [9.77, 0.587, 6.646], [8.957, 3.532, 22.686], [1.964, 8.783, 22.693], [7.207, 10.197, 23.172], [3.707, 1.137, 24.7], [6.416, 6.393, 14.934], [3.739, 0.744, 19.306], [2.012, 3.328, 20.602], [5.459, 2.284, 24.274], [3.684, 4.646, 20.993], [0.193, 2.123, 20.764], [3.713, 8.828, 24.652], [6.755, 0.352, 14.29], [5.539, 4.887, 19.209], [1.96, 6.061, 22.884], [7.21, 6.388, 24.696], [0.215, 9.909, 20.993], [7.209, 4.946, 23.17], [1.96, 3.533, 22.689], [8.353, 1.703, 14.494], [5.462, 3.53, 22.688], [3.708, 10.196, 23.175], [7.247, 4.654, 21.06], [8.959, 8.781, 22.69], [7.326, 5.974, 19.393], [0.211, 6.387, 24.698], [5.458, 0.809, 22.886], [7.21, 1.138, 24.696], [8.951, 10.192, 19.048], [5.527, 9.002, 17.156], [3.819, 0.055, 17.202], [8.958, 2.284, 24.271], [3.71, 3.579, 24.646], [0.243, 7.389, 20.822], [1.961, 7.532, 24.276], [1.96, 0.811, 22.885], [0.209, 1.139, 24.698], [3.711, 6.386, 24.696], [3.738, 2.129, 20.831], [9.004, 4.741, 19.172], [3.809, 7.94, 16.899], [0.209, 10.198, 23.174], [3.71, 4.946, 23.17], [8.909, 8.673, 20.533], [5.334, 0.189, 12.908], [5.402, 3.374, 20.516], [0.247, 0.661, 19.298], [7.298, 2.274, 20.18], [2.614, 2.763, 16.125], [3.774, 9.94, 20.971], [5.46, 7.533, 24.272], [1.959, 2.284, 24.274], [0.208, 8.829, 24.649], [0.176, 5.988, 19.318], [3.911, 5.012, 17.092], [1.776, 7.286, 18.778], [8.959, 0.808, 22.884], [1.937, 8.491, 20.584], [5.458, 8.781, 22.687], [5.588, 8.687, 20.573], [2.001, 1.973, 18.943], [5.46, 6.058, 22.881], [7.213, 9.888, 21.08], [7.207, 8.83, 24.646], [1.97, 9.893, 19.079], [7.209, 3.581, 24.648], [2.382, 5.446, 14.225], [0.206, 3.58, 24.645], [0.209, 4.948, 23.171], [8.96, 7.533, 24.275], [8.96, 6.06, 22.884], [9.054, 6.492, 15.323], [9.035, 3.34, 20.577], [9.214, 3.464, 9.898], [5.058, 2.208, 18.681], [9.61, 2.271, 18.431], [4.86, 3.245, 16.233], [7.265, 5.483, 17.331], [7.579, 6.625, 16.177], [0.52, 5.173, 16.993], [7.374, 1.281, 18.203], [1.034, 9.435, 12.38], [1.852, 4.611, 19.042], [6.784, 0.097, 16.529], [0.313, 7.042, 13.124], [3.727, 7.42, 20.545], [0.871, 2.915, 17.029], [2.433, 10.183, 14.577], [5.554, 10.05, 18.97], [6.977, 2.829, 17.049], [0.94, 7.94, 15.945], [2.147, 9.362, 16.715], [7.204, 7.408, 20.829], [3.721, 6.12, 18.785], [0.246, 4.7, 21.031], [5.665, 7.509, 18.754], [4.741, 4.444, 14.472], [0.714, 0.614, 17.096], [0.539, 5.998, 14.998], [1.721, 0.28, 13.21], [5.381, 1.769, 15.055]]}, "structure_after_r2SCAN": {"cell_angstrom": [10.5, 10.5, 30.0], "elements": "O O O O O O Si O Si Si Si O O O O O Si Si Si O O O O O O Si Si Si O O O Si O O O O Si O O O O Si O O O O Si Si O O Si Si O O Si O O O O O Si Si Si Si O O O Si O O O Si O O Hf O O Hf Hf Hf O O O Hf O O O O Hf O O O Hf O O Hf O O O O Hf O Hf O O Hf O O O O O O Hf Hf Hf O Hf Hf O O O Hf Hf O Hf O O O Hf O Hf O O O O O O O O Hf Hf O O Hf O O O Pa O V O Pa O O O O O Pa O O O O Pa O Pa O O O O Pa V O", "tags": "0100011001001011101011011001110111101000011011110111000011000001101010102222111211211221221221212221112212222111221111111222111212112121212222111111111111111111111111111111", "positions_angstrom": [[2.609, 7.785, 8.337], [6.743, 4.944, 11.63], [5.663, 5.964, 8.554], [4.306, 8.141, 6.389], [8.296, 1.01, 6.225], [10.739, 3.381, 15.145], [8.504, 9.901, 11.225], [8.242, 5.737, 7.549], [5.286, 4.387, 8.488], [9.899, 4.373, 11.305], [10.488, 8.053, 6.503], [6.395, 3.799, 7.478], [3.136, 1.155, 12.18], [2.153, 3.563, 5.769], [5.25, 3.699, 9.91], [1.27, 9.834, 9.434], [9.998, 2.532, 13.942], [8.825, 5.439, 6.062], [1.287, 8.236, 9.13], [3.838, 4.085, 7.826], [5.016, 0.799, 10.42], [4.142, 4.976, 11.982], [0.274, 1.742, 6.058], [7.253, 9.918, 10.13], [4.613, 7.041, 13.536], [6.728, 1.001, 6.556], [0.624, 3.317, 6.303], [6.116, 7.561, 13.834], [7.591, 6.873, 9.904], [9.653, 0.468, 10.772], [6.477, 1.127, 8.183], [5.955, 0.092, 9.336], [0.658, 1.404, 13.542], [7.066, 7.383, 12.511], [5.4, 2.672, 12.216], [6.797, 8.0, 7.573], [0.412, 3.403, 9.424], [1.538, 8.068, 5.985], [9.853, 0.628, 8.253], [2.889, 5.972, 6.313], [6.051, 10.086, 6.132], [0.402, 8.117, 11.836], [1.061, 1.945, 9.73], [4.785, 4.361, 5.409], [6.21, 8.935, 14.705], [9.945, 3.593, 12.713], [4.793, 1.193, 11.965], [0.232, 0.564, 9.582], [9.567, 6.902, 5.765], [0.892, 4.491, 10.575], [4.14, 5.465, 13.533], [7.62, 6.292, 11.414], [9.976, 4.324, 5.733], [4.895, 9.647, 8.453], [7.15, 6.618, 8.366], [6.222, 2.207, 5.572], [7.929, 8.113, 16.663], [1.184, 7.505, 10.558], [7.487, 4.775, 5.3], [0.604, 3.731, 7.857], [3.409, 4.463, 6.292], [5.507, 8.925, 7.135], [6.265, 3.812, 5.858], [5.386, 4.085, 11.456], [9.596, 7.266, 18.818], [0.049, 7.833, 8.154], [8.056, 10.207, 12.714], [2.859, 7.511, 6.753], [9.146, 5.764, 11.618], [9.984, 9.557, 6.154], [9.399, 8.508, 11.334], [9.77, 0.587, 6.646], [9.588, 3.557, 22.494], [2.595, 8.808, 22.501], [7.838, 10.222, 22.98], [4.338, 1.162, 24.508], [6.622, 6.453, 14.947], [4.335, 0.765, 19.122], [2.617, 3.343, 20.427], [6.09, 2.309, 24.082], [4.278, 4.699, 20.764], [0.817, 2.139, 20.654], [4.344, 8.853, 24.459], [7.04, 0.438, 14.243], [6.136, 4.884, 19.021], [2.591, 6.086, 22.692], [7.841, 6.413, 24.504], [0.844, 9.926, 20.827], [7.84, 4.972, 22.978], [2.591, 3.558, 22.497], [8.62, 1.827, 14.294], [6.093, 3.555, 22.495], [4.339, 10.221, 22.983], [7.859, 4.676, 20.87], [9.59, 8.806, 22.498], [7.926, 5.981, 19.208], [0.842, 6.413, 24.506], [6.089, 0.835, 22.694], [7.84, 1.163, 24.504], [9.579, 10.188, 18.874], [6.032, 8.983, 16.968], [4.366, 0.025, 17.035], [9.589, 2.31, 24.079], [4.341, 3.604, 24.453], [0.816, 7.422, 20.642], [2.592, 7.557, 24.084], [2.59, 0.836, 22.693], [0.84, 1.164, 24.506], [4.342, 6.411, 24.504], [4.372, 2.166, 20.641], [9.592, 4.764, 18.999], [4.276, 7.966, 16.824], [0.84, 10.223, 22.982], [4.34, 4.972, 22.978], [9.517, 8.677, 20.345], [5.471, 0.215, 12.993], [6.037, 3.387, 20.34], [0.846, 0.683, 19.174], [7.886, 2.289, 20.023], [3.203, 2.881, 16.184], [4.397, 9.988, 20.776], [6.091, 7.558, 24.08], [2.59, 2.309, 24.082], [0.839, 8.854, 24.457], [0.754, 6.01, 19.118], [4.526, 5.127, 16.948], [2.392, 7.274, 18.676], [9.59, 0.833, 22.691], [2.52, 8.506, 20.422], [6.088, 8.807, 22.495], [6.202, 8.722, 20.388], [2.594, 1.971, 18.823], [6.091, 6.084, 22.689], [7.829, 9.916, 20.881], [7.838, 8.855, 24.454], [2.562, 9.901, 18.907], [7.84, 3.606, 24.456], [2.66, 5.385, 14.167], [0.837, 3.605, 24.453], [0.84, 4.973, 22.979], [9.591, 7.558, 24.083], [9.591, 6.085, 22.692], [9.308, 6.313, 14.944], [9.653, 3.347, 20.388], [9.346, 3.485, 10.015], [5.679, 2.209, 18.479], [10.187, 2.295, 18.377], [5.474, 3.41, 16.176], [7.793, 5.448, 17.157], [7.981, 6.595, 15.981], [0.933, 5.296, 16.914], [7.92, 1.237, 18.086], [1.204, 9.515, 12.263], [2.421, 4.574, 18.81], [7.285, 0.101, 16.371], [0.587, 7.142, 13.094], [4.344, 7.479, 20.403], [1.423, 2.998, 16.986], [2.651, 10.244, 14.468], [6.18, 10.08, 18.782], [7.635, 2.773, 16.918], [1.377, 7.967, 15.873], [2.642, 9.401, 16.601], [7.804, 7.428, 20.628], [4.313, 6.152, 18.694], [0.868, 4.721, 20.83], [6.226, 7.509, 18.576], [5.099, 4.48, 14.364], [1.288, 0.68, 16.99], [0.868, 6.079, 14.921], [1.922, 0.334, 13.104], [5.792, 1.904, 15.016]]}, "run_times": ["melt and quench of 2 cells with the learned potential PET-MAD, 64 runs (172 atoms): 1,989 to 6,439 s each on 4 vCPUs (AMD EPYC, Intel Xeon).", "r²SCAN relaxation, 128 runs (172 atoms): 423 to 2,079 s each on 16 vCPUs (AMD EPYC, Intel Xeon).", "HSE06 single point, 4 runs (172 atoms): 623 to 1,666 s each on 16 vCPUs (AMD EPYC, Intel Xeon)."]}